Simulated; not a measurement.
{"formula": "Hf3TiZn4", "space_group": "P4/mmm", "property": "relaxed structure and formation energy", "method": {"name": "r²SCAN", "program": "dft", "known_error": "On alloys and other crystals with few anions or none in our tests, it missed measured formation enthalpies by 0.05 eV per atom and volumes by 1.5% on average. Its competing phases and elements may have used any of our builds. Put on one zero, their energies agreed within 0.13 meV per atom in nine of ten, but about one magnetic run in fifty ended in another state."}, "notes": ["A learned potential took the relaxation's first steps, and DFT finished it. No distortion of lower symmetry was looked for, except any that an order of spins or orbitals brings, so the crystal may be unstable against one.", "The values with spin–orbit coupling rest on a further run, with no atom moved and the spins started along c. All the others leave it out.", "The hull is built from a list of measured and predicted phases of these elements, in the same method. Most of those were relaxed by a learned potential and then loosely by DFT, which in a few left the potential's cell as it was.", "In our tests the cohesive energies of 22 transition metals missed by 0.4 eV per atom on average, and a compound carries its elements' errors in proportion.", "The states at the Fermi level are averaged over about 0.1 eV.", "A label such as Hf1 counts that element's sites, in the structure's order.", "The formation energy is relative to hcp Hf, ω-Ti (lower in r²SCAN than its usual form) and hcp Zn.", "Our list of phases has no other structure of this formula, so none was compared."], "caution": "Some of these results are doubtful; see the notes after them.", "structure": {"cell": {"a": 3.239, "c": 12.986}, "sites": [["Hf", "1a", 0, 0, 0], ["Hf", "2g", 0, 0, 0.2567], ["Ti", "1b", 0, 0, 0.5], ["Zn", "2h", 0.5, 0.5, 0.1286], ["Zn", "2h", 0.5, 0.5, 0.3875]], "relaxed_in": "r²SCAN", "before_relaxation": {"source": "a calculated one from the Alexandria database", "space_group": "P4/mmm", "cell": {"a": 3.26, "c": 13.089}, "sites": [["Hf", "1a", 0, 0, 0], ["Hf", "2g", 0, 0, 0.2567], ["Ti", "1b", 0, 0, 0.5], ["Zn", "2h", 0.5, 0.5, 0.1286], ["Zn", "2h", 0.5, 0.5, 0.3874]]}}, "values": {"formation_energy_eV_per_atom": -0.23, "energy_above_hull_meV_per_atom": 20, "cohesive_energy_eV_per_atom": 3.94, "band_gap_eV": 0.0, "states_at_fermi_level_per_eV_per_atom": 0.23, "unenhanced_sommerfeld_coefficient_mJ_per_K2_per_mol_of_atoms": 0.54, "density_g_per_cm3": 10.3, "volume_Å3_per_atom": 17.03, "magnetic_order": "antiferromagnetic", "kind_of_order_is_decided_in_this_method": false, "net_moment_μB_per_formula_unit": 0.0, "formation_energy_with_spin_orbit_eV_per_atom": -0.232, "band_gap_with_spin_orbit_eV": 0.0, "states_at_fermi_level_with_spin_orbit_per_eV_per_atom": 0.24, "dimensions_of_bonding": 3, "is_polar": false, "nearest_neighbours_Å": {"Ti–Zn": 2.72, "Hf–Zn": 2.83}, "neighbours": {"Hf1": "8 Zn at 2.83 Å and 6 Hf (4 at 3.24 and 2 at 3.33 Å)", "Hf2": "8 Zn (4 at 2.83 and 4 at 2.85 Å), 1 Ti at 3.16 Å and 5 Hf (4 at 3.24 and 1 at 3.33 Å)", "Ti": "8 Zn at 2.72 Å, 2 Hf at 3.16 Å and 4 Ti at 3.24 Å", "Zn1": "8 Hf at 2.83 Å and 4 Zn at 3.24 Å", "Zn2": "4 Ti at 2.72 Å, 4 Hf at 2.85 Å and 5 Zn (1 at 2.92 and 4 at 3.24 Å)"}, "lowest_mixture_of_other_formulas": [{"formula": "Hf6Zn7", "space_group": "R-3m", "share_of_atoms": 0.609, "formation_energy_eV_per_atom": -0.256, "structure_is_from": "OQMD"}, {"formula": "TiZn", "space_group": "P4/mmm", "share_of_atoms": 0.25, "formation_energy_eV_per_atom": -0.263, "structure_is_by_analogy": true}, {"formula": "Hf2Zn", "space_group": "I4/mmm", "share_of_atoms": 0.141, "formation_energy_eV_per_atom": -0.202, "structure_is_from": "the Materials Project"}], "energy_above_that_mixture_meV_per_atom": 20}, "notes_on_the_results": {"notes": ["The magnetic order is undecided, since the lowest states are too close to rank with confidence. Only some starts reach its moments, and DFT often gives such a metal moments that the real one lacks, so this one's may not be real.", "It has no gap, as the valence and conduction bands overlap, by at least 0.38 eV.", "With spin–orbit coupling it has no gap, as the valence and conduction bands overlap by at least 0.30 eV. Without it there is none, as they overlap by at least 0.38 eV. The two overlaps come from different k-points, so a change in them needn't all be the coupling's."]}, "run_times": {"relaxation_and_ground_state": ["The learned potential PET-MAD, first guess at the structure, which DFT may not use (8 atoms): 12 s on 4 vCPUs (Intel Xeon).", "r²SCAN single point, 10 runs: from 10 s (8 atoms, 256 k-points, light settings) to 49 s (16 atoms, 128 k-points, spin-polarised, light settings) on 4 vCPUs (AMD EPYC), summing to 3.9 min.", "r²SCAN single point, 3 runs (16 atoms, spin-polarised): from 14 s (128 k-points, light settings) to 52 s (392 k-points) on 16 vCPUs, summing to 82 s.", "r²SCAN relaxation, 2 runs (8 atoms, 256 k-points, spin-polarised, 4 steps): 12 to 13 s each on 16 vCPUs (AMD EPYC).", "r²SCAN single point with band energies, 3 runs (16 atoms, 392 k-points, spin-polarised): from 59 s (bands at 14 k-points) to 80 s (bands at 147 k-points) on 16 vCPUs (AMD EPYC), summing to 3.3 min.", "r²SCAN single point with density of states (16 atoms, 84 k-points, 672-point k-mesh for the density of states, spin-polarised): 44 s on 16 vCPUs (AMD EPYC).", "r²SCAN+SOC single point with density of states (16 atoms, 84 k-points, 672-point k-mesh for the density of states): 2.5 min on 16 vCPUs (AMD EPYC).", "r²SCAN+SOC single point with band energies (16 atoms, 84 k-points, bands at 13 k-points): 86 s on 16 vCPUs (AMD EPYC).", "Together these used 2.9 vCPU-hours."]}}